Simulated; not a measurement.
{"formula": "CaPuBr6", "space_group": "R-3", "property": "electric field gradients and quadrupole couplings", "method": {"name": "r²SCAN+U (U = 1 eV on Pu)", "program": "dft", "known_error": "In our tests on 74 crystals, none a known magnet or with a U, 83 quadrupole couplings lay typically 10% from the measured ones, but small ones can be far off, and in four salts with nearly degenerate d orbitals Fe's Mössbauer splittings were mostly 1.6 to 3 times too large."}, "notes": ["The gradients are for atoms at rest. Vzz is the tensor's principal value of largest size. A coupling is the size of eQVzz/h, for the isotope's tabulated quadrupole moment Q (Stone, IAEA, INDC(NDS)-0833, 2021).", "Spin–orbit coupling is left out, which can move the gradients at and beside Pu. In our tests it moved some heavy elements' by next to nothing, and Bi's in Bi₂Se₃ by over half.", "The gradients are those of the magnetic state, whose order, uneven filling of the orbitals or slight distortion can give a site a gradient or an asymmetry that the structure's symmetry forbids. Where it makes a site's atoms differ, the largest is given. An NQR line leaves out the hyperfine field of that order, which would split it.", "The remaining notes are on the crystal's structure and ground state.", "r²SCAN+U can choose the wrong magnetic order, or give one to a crystal that really has none."], "caution": "The crystal's structure or ground state is in some doubt; see the notes after the results.", "values": {"sites": {"Ca": {"Vzz_1e21_V_per_m2": -0.076, "asymmetry": 0.0, "isotope": "43Ca", "quadrupole_coupling_size_MHz": 0.075, "highest_NQR_line_MHz": 0.016}, "Pu": {"Vzz_1e21_V_per_m2": null}, "Br": {"Vzz_1e21_V_per_m2": 14.8, "asymmetry": 0.33, "Vzz_axis": "towards a neighbouring Pu", "isotope": "79Br", "quadrupole_coupling_size_MHz": 110, "highest_NQR_line_MHz": 56.2}}}, "structure": {"cell": {"a": 6.935, "c": 19.76}, "sites": [["Ca", "3a", 0, 0, 0], ["Pu", "3b", 0, 0, 0.5], ["Br", "18f", -0.008, 0.3185, 0.5827]], "relaxed_in": "r²SCAN+U (U = 1 eV on Pu)", "starting_structure": "a calculated one from the Alexandria database"}, "ground_state": {"method": "r²SCAN+U", "program": "dft", "energy_above_hull_meV_per_atom": 23, "magnetic_order": "ferromagnetic", "kind_of_order_is_decided_in_this_method": false}, "notes_on_the_results": {"notes": ["In 10²¹ V/m², Vzz comes out as −20.6 (asymmetry 0.00) at Pu. That isn't given as a value, since the f shell may be partly filled, and this calculation can't be relied on for which of its orbitals are filled.", "By Löwdin's projections, Br's p orbital along the axis of Vzz holds 1.69 electrons, and the two across it 1.82 each on average. These counts move charge from anions to cations, so they compare only between sites with like neighbours, and to about 0.03 electron. In our tests an imbalance of under 0.2 electron followed the gradient poorly.", "The remaining notes are on the crystal's structure and ground state.", "The ground state's moments on plutonium are the spins alone, without the orbital moments that spin–orbit coupling brings. The real moments on plutonium, and their order, may be quite different, or they may vanish.", "The magnetic order is undecided, since the lowest states are too close to rank with confidence.", "The gap depends on the order: in r²SCAN+U and on the same k-points, another state, with opposed spins and no net moment, has a gap that is 0.10 eV wider.", "The electrons with a U may settle in several states, and this is the lowest that a search found in this cell."]}, "run_times": {"this_property": ["r²SCAN+U single point with electric field gradients (8 atoms, 200 k-points, spin-polarised): 24 s on 16 vCPUs (Intel Xeon).", "r²SCAN+U single point (8 atoms, 200 k-points, spin-polarised): 12 s on 16 vCPUs (AMD EPYC).", "Together these used 9.6 vCPU-minutes."]}}